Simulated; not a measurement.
{"property": "core-level binding energies and their shifts (XPS)", "surface": "hydroxylated monoclinic HfO₂(-111), with 2.3 terminal OH and 2.3 bridging OH per nm²", "species": "HfCl4 (hafnium tetrachloride), adsorbed whole. Its Hf is bonded to 2 O of the surface; 2 of its Cl are each bonded to 1 Hf of the surface. It accepts 1 hydrogen bond. Within the slab 1 Hf–O bond opened and 1 Hf–O bond formed.", "structure_from": "r²SCAN+rVV10 in our DFT code relaxed it, after a search with a learned potential. It's the lowest structure found in which the adsorbate stays whole, but the search also met a lower product of a reaction. In that functional it lies at -3.18 eV from the clean slab and the free adsorbate.", "series": ["Core levels after adsorption of compounds of Hf on hydroxylated monoclinic HfO₂(-111), with 2.3 terminal OH and 2.3 bridging OH per nm², changing the ligands", "Core levels after adsorption of the compounds MCl4 on hydroxylated monoclinic HfO₂(-111), with 2.3 terminal OH and 2.3 bridging OH per nm², changing the central atom M", "Core levels after adsorption of HfCl4 on hydroxylated crystalline oxides, changing the oxide", "Core levels after adsorption of HfCl4 on hydroxylated HfO₂, changing its form and face", "Core levels after adsorption of HfCl4 on the metals, nitrides and oxides that meet in selective deposition, changing the surface", "Core levels after adsorption of HfCl4 on monoclinic HfO₂(-111), changing how the surface is ended"], "slab": "The slab was cut from the bulk crystal, with 3 trilayers, of which the lowest is held. Water was split on it, at places that were sought with the learned potential PET-MAD and ranked in r²SCAN+rVV10. Its back has the same ending, which is held too. Here its cell has 12 H, 78 O, 37 Hf and 4 Cl in all, on 1.31 nm², which makes 0.76 of the added species per nm². A terminal OH can lean over to bridge two Hf at almost no change of energy, so an adsorbate can move it. On the like face of ZrO₂ every OH is bridging.", "definition": "A binding energy is the energy that takes one electron out of that atom's core shell, with the other electrons relaxed and the nuclei held, as in the main line of an X-ray photoelectron spectrum (XPS). It counts from the clean face's vacuum level, with the substrate's own lines held where they are on the clean face, as spectra are aligned in practice. A measured spectrum counts from the sample's Fermi level, and so lies several eV lower, so it's the distances between the lines here, the substrate's included, that compare with one. A shift is this line less the other, so that a positive one is a higher binding energy. Its initial-state part is the change in the depth of the shell's Kohn–Sham level without a hole, and its final-state part is the rest, which is negative where the hole is better screened. Satellites, multiplets and vibrations are left out.", "method": "Plane-wave PAW DFT in VASP 6.6.1, in r²SCAN, HSE06 and PBEsol, all on that one structure, with a cutoff of 450 eV, real-space projectors, Gaussian smearing of 0.05 eV, the Γ point, and the Coulomb kernel cut off across the vacuum. The PAW files are H, O, Hf_sv_GW and Cl_GW. Each energy is the difference of two self-consistent total energies, with and without the hole (ΔSCF). The hole is spherical and has no spin, and the rest of the core is frozen. The runs have no spin. The electron leaves the slab. Our own classical correction turns the thin slab, with a hole in every cell, into a thick solid with one hole. It treats the hole as a charge in a layered dielectric (after Komsa and Pasquarello, Phys. Rev. Lett. 110, 095505, 2013), whose permittivity is the slab's own answer to a field in r²SCAN. With a hole the bands' fillings are held, with few or no empty bands, so VASP's warnings of too few bands and of their order are expected. The energy is minimised until a step gains under 3 meV, or for at most 16 steps (twice, if those still gain over 30), in PBEsol from the ground state's orbitals, and then in each other functional from the last one's. That aims at the state which grows out of the ground state, though where the hole pulls an empty level down, electrons can drift into it. Charges are Bader's, from critic2, and count the hole's own. They're only a rough guide to a shift, since a hole makes its atom's basin swell, and the border between two atoms of one element moves easily. So a species' gain of Bader electrons overstates what the hole draws from the slab, most of all where its atom is bonded to the surface. A bond here is a distance within about 0.4 Å of the sum of two covalent radii.", "scale": "The calculation gives only differences, so each functional is made to match one measured line of each element, which no shift depends on: Hf 4f7/2 at 14.2 eV from the Fermi level in hafnium (as given by the X-Ray Data Booklet), with HSE06 made to match r²SCAN on HfCl4 gas instead; Cl 2p3/2 at 207.39 eV in HCl gas (as given by Beach, 1985); O 1s at 539.9 eV in H2O gas (as given by Ozaki et al., 2016). ", "known_errors": "Our lab check was on OH, water and small molecules on oxides, half of them on TiO₂. r²SCAN missed 14 measured shifts between two lines of one element in one sample by 0.30 eV on average, or 11% of their mean size (HSE06 by 0.31 eV and PBEsol by 0.29 eV), and by 1.1 at most, and had the right sign in 14 of the 14 of 0.2 eV or more. It missed 4 distances between lines of unlike elements by 0.34 eV on average, or 0.16% (HSE06 by 0.26 eV and PBEsol by 0.53 eV), and by 0.5 at most. That met our own marks. It had no case like this one, with such a species on this sort of substrate, so these values' errors may be larger. A transition metal's own line in a compound is less sure: r²SCAN missed 6 measured shifts of Ti, Cr, Fe and Co between gases by 0.45 eV on average, or 18% (HSE06 by 0.30 eV). The scale of Hf is set in a metallic crystal, and carries over to other materials less well. On such scales r²SCAN's binding energies of gases were off from measurements by -0.1 to +0.1 eV for Sn, -1.2 to -0.3 eV for Ti, -1.1 to -0.3 eV for Cr, +0.3 to +0.4 eV for Fe and +0.2 to +0.9 eV for Co (at most 0.3%), and no other element was tested. A distance between such a line and another element's has that error too, and shifts between like compounds should be surer. On the molecules by which we chose the PAW files, r²SCAN's shifts differed on average from those of all-electron PySCF, whose whole core relaxes, by 0.04 eV for Hf (2%; 3 molecules; 0.25 eV in the final-state part alone), 0.09 eV for Cl (3%; 7 molecules; 0.03 eV in the final-state part alone) and 0.03 eV for O (2%; 8 molecules; 0.05 eV in the final-state part alone). In tests on a few insulators and semiconductors, a line moved by 0.03 eV on average and 0.16 at most with the holes twice as far apart, at the same coverage (21 holes, in PBEsol); by 0.03 eV on average and 0.10 at most with a thicker slab (9 holes, in PBEsol); by 0.01 eV on average and 0.08 at most with a finer k-mesh (15 holes, in PBEsol); by 0.03 eV on average and 0.13 at most with a cutoff of 600 eV and exact projectors (9 holes, in r²SCAN). Between our thin slabs of one compound, the distance of the substrate's own lines from each other varies by up to about 0.4 eV (0.7 in SrTiO₃). No shift of a surface species from a free molecule was checked against measurements, and such a one also has the error of the face's vacuum level. The lines are for this coverage, and include the field of the species in the other cells. In three PBEsol tests outside metals, a quarter of the coverage moved a line by 0.14 to 0.37 eV, or 14 to 27% of the species' change to the vacuum level. A line also depends on its structure: bonds 0.02 Å shorter moved one molecule's Hf 4f by 0.22 eV.", "doubts_on_the_structure": ["It counts as whole, but has 1 Hf–Cl bond stretched by over 18%, and so has gone part of the way to a reaction."], "substrate": {"about": "Its own lines are of a hole on one atom near the clean slab's middle, which is only 5 Å under its outermost atoms, moved by their initial-state shifts to the mean of that element's atoms there.", "binding_energy_eV": {"Hf 4f7/2": {"r²SCAN": 21.33, "HSE06": 21.31, "PBEsol": 20.97}, "O 1s": {"r²SCAN": 535.2, "HSE06": 535.2, "PBEsol": 535.35}}, "standard_deviation_of_those_atoms'_levels_in_r²SCAN_eV": {"Hf": 0.05, "O": 0.21}, "electronic_permittivity_in_the_slab's_middle_in_r²SCAN": 4.4, "change_of_the_vacuum_level_from_the_clean_face's_in_r²SCAN_eV": 1.02}, "lines": [{"line": "Hf 4f7/2", "atom": "Hf1", "which_is": "Hf in HfCl4, bonded to 4 Cl, and to 2 O of the surface", "atoms_like_it_with_itself": 1, "bond_lengths_ang": {"Cl": [2.34, 2.37, 2.5, 2.79], "surface O": [2.01, 2.21]}, "height_over_the_clean_face's_outermost_heavy_atom_ang": 1.1, "binding_energy_eV": {"r²SCAN": 22.01, "HSE06": 22.03, "PBEsol": 21.59}, "shifts": [{"from": "the substrate's own line", "eV": {"r²SCAN": 0.68, "HSE06": 0.72, "PBEsol": 0.62}, "initial-state_part_in_r²SCAN_eV": 0.54, "final-state_part_in_r²SCAN_eV": 0.14}, {"from": "free HfCl4's Hf bonded to 4 Cl", "eV": {"r²SCAN": -2.26, "HSE06": -2.24, "PBEsol": -2.3}, "initial-state_part_in_r²SCAN_eV": -1.11, "final-state_part_in_r²SCAN_eV": -1.15}], "in_r²SCAN": {"bader_charge_without_and_with_the_hole_e": [2.48, 2.52], "species'_gain_of_bader_electrons_with_the_hole": 0.36, "correction_for_the_hole's_images_already_included_eV": 2.74}}, {"line": "Cl 2p3/2", "atom": "Cl2", "which_is": "Cl in HfCl4, bonded to Hf, and to Hf of the surface", "atoms_like_it_with_itself": 2, "bond_lengths_ang": {"Hf": [2.79], "surface Hf": [2.56]}, "hydrogen_bonds": ["accepted from O, 2.30 Å from the H"], "height_over_the_clean_face's_outermost_heavy_atom_ang": 0.6, "binding_energy_eV": {"r²SCAN": 203.74, "HSE06": 203.76, "PBEsol": 203.75}, "shifts": [{"from": "free HfCl4's Cl bonded to Hf", "eV": {"r²SCAN": -2.39, "HSE06": -2.39, "PBEsol": -2.39}, "initial-state_part_in_r²SCAN_eV": -1.05, "final-state_part_in_r²SCAN_eV": -1.34}], "in_r²SCAN": {"bader_charge_without_and_with_the_hole_e": [-0.7, 0.01], "species'_gain_of_bader_electrons_with_the_hole": 0.21, "range_of_the_like_atoms'_initial-state_shifts_from_this_one_eV": [0.0, 0.05], "correction_for_the_hole's_images_already_included_eV": 2.6}}, {"line": "Cl 2p3/2", "atom": "Cl3", "which_is": "Cl in HfCl4, bonded to Hf", "atoms_like_it_with_itself": 2, "bond_lengths_ang": {"Hf": [2.37]}, "height_over_the_clean_face's_outermost_heavy_atom_ang": 2.0, "binding_energy_eV": {"r²SCAN": 203.18, "HSE06": 203.2, "PBEsol": 203.23}, "shifts": [{"from": "free HfCl4's Cl bonded to Hf", "eV": {"r²SCAN": -2.94, "HSE06": -2.95, "PBEsol": -2.91}, "initial-state_part_in_r²SCAN_eV": -1.86, "final-state_part_in_r²SCAN_eV": -1.08}], "in_r²SCAN": {"bader_charge_without_and_with_the_hole_e": [-0.62, 0.08], "species'_gain_of_bader_electrons_with_the_hole": 0.17, "correction_for_the_hole's_images_already_included_eV": 2.82}}, {"line": "Hf 4f7/2", "atom": "Hf4", "which_is": "surface Hf bonded to 6 O, and to Cl of the species", "atoms_like_it_with_itself": 2, "bond_lengths_ang": {"O": [2.0, 2.07, 2.13, 2.14, 2.2, 2.3], "species Cl": [2.65]}, "height_over_the_clean_face's_outermost_heavy_atom_ang": -1.6, "binding_energy_eV": {"r²SCAN": 21.51, "HSE06": 21.5, "PBEsol": 21.13}, "shifts": [{"from": "the substrate's own line", "eV": {"r²SCAN": 0.18, "HSE06": 0.2, "PBEsol": 0.16}, "initial-state_part_in_r²SCAN_eV": 0.12, "final-state_part_in_r²SCAN_eV": 0.06}], "in_r²SCAN": {"bader_charge_without_and_with_the_hole_e": [2.64, 2.77], "range_of_the_like_atoms'_initial-state_shifts_from_this_one_eV": [0.0, 0.25], "correction_for_the_hole's_images_already_included_eV": 2.41}}, {"line": "O 1s", "atom": "O5", "which_is": "surface O bonded to 3 Hf, and to Hf of the species", "atoms_like_it_with_itself": 1, "bond_lengths_ang": {"Hf": [2.25, 2.3, 2.3], "species Hf": [2.21]}, "height_over_the_clean_face's_outermost_heavy_atom_ang": -1.1, "binding_energy_eV": {"r²SCAN": 535.25, "HSE06": 535.27, "PBEsol": 535.36}, "shifts": [{"from": "the substrate's own line", "eV": {"r²SCAN": 0.04, "HSE06": 0.07, "PBEsol": 0.01}, "initial-state_part_in_r²SCAN_eV": 0.09, "final-state_part_in_r²SCAN_eV": -0.05}], "in_r²SCAN": {"bader_charge_without_and_with_the_hole_e": [-1.37, -0.84], "correction_for_the_hole's_images_already_included_eV": 2.48}}, {"line": "O 1s", "atom": "O6", "which_is": "surface O bonded to H and Hf, and to Hf of the species", "atoms_like_it_with_itself": 1, "bond_lengths_ang": {"H": [0.99], "Hf": [2.16], "species Hf": [2.01]}, "hydrogen_bonds": ["donated to O, 1.77 Å from the H"], "height_over_the_clean_face's_outermost_heavy_atom_ang": 0.3, "binding_energy_eV": {"r²SCAN": 536.39, "HSE06": 536.39, "PBEsol": 536.4}, "shifts": [{"from": "the substrate's own line", "eV": {"r²SCAN": 1.18, "HSE06": 1.19, "PBEsol": 1.06}, "initial-state_part_in_r²SCAN_eV": 0.34, "final-state_part_in_r²SCAN_eV": 0.84}], "in_r²SCAN": {"bader_charge_without_and_with_the_hole_e": [-1.32, -0.82], "correction_for_the_hole's_images_already_included_eV": 2.6}}, {"line": "Hf 4f7/2", "atom": "Hf7", "which_is": "surface Hf bonded to 7 O", "atoms_like_it_with_itself": 1, "bond_lengths_ang": {"O": "2.06 to 2.25"}, "height_over_the_clean_face's_outermost_heavy_atom_ang": -1.8, "binding_energy_eV": {"r²SCAN": 21.32, "HSE06": 21.3, "PBEsol": 20.95}, "shifts": [{"from": "the substrate's own line", "eV": {"r²SCAN": -0.01, "HSE06": -0.01, "PBEsol": -0.02}, "initial-state_part_in_r²SCAN_eV": -0.08, "final-state_part_in_r²SCAN_eV": 0.07}], "in_r²SCAN": {"bader_charge_without_and_with_the_hole_e": [2.66, 2.81], "correction_for_the_hole's_images_already_included_eV": 2.38}}], "agreement_of_the_functionals": {"shifts_whose_sign_they_agree_on": 6, "shifts_whose_sign_they_disagree_on": 0, "other_shifts_within_0.1_eV_of_zero_in_one_or_more": 2, "their_mean_span": "0.06 eV, or 5% of the shifts' mean size"}, "clean_face's_top_atoms'_binding_energies_in_r²SCAN_eV": ["O bonded to H and Hf, 0.0 Å deep: 535.96", "Hf bonded to 7 O, 1.9 Å deep: 21.28", "Hf bonded to 7 O, 2.2 Å deep: 21.59", "O bonded to H and 2 Hf, 0.6 Å deep: 536.22", "O bonded to 3 Hf, 1.3 Å deep: 534.75", "O bonded to 3 Hf, 1.2 Å deep: 535.15", "Hf bonded to 6 O, 1.9 Å deep: 21.52", "O bonded to 4 Hf, 2.8 Å deep: 535.51", "O bonded to 3 Hf, 2.0 Å deep: 534.75", "O bonded to 3 Hf, 1.7 Å deep: 535.11", "O bonded to 3 Hf, 3.2 Å deep: 535.19"], "structure": {"about": "In Å, with z along the outward normal. The atoms with lines are numbered, and the rest of the species and the slab's nearest atoms follow.", "cell_ang": [[11.87, 0.0, 0.0], [-4.945, 11.033, 0.0], [0.0, 0.0, 24.0]], "atoms": ["Hf1 0.00 0.00 0.00", "Cl2 -2.73 0.30 -0.50", "Cl3 2.16 0.05 0.97", "Hf4 0.51 2.35 -2.65", "O5 -0.43 0.31 -2.15", "O6 0.45 -1.79 -0.78", "Hf7 -0.01 -1.77 -2.90", "Cl -0.04 2.50 -0.06", "Cl -1.00 -0.68 2.01", "H 1.26 -2.34 -0.61", "O 1.75 3.87 -3.04", "O 0.02 -1.95 -4.95", "O 1.44 1.32 -4.18", "O 1.09 -3.55 -3.07", "O 2.00 -1.14 -2.97", "O -1.27 2.25 -3.82", "O -1.29 -3.35 -2.26", "O 2.23 1.44 -1.76", "O -0.59 4.22 -2.32", "O -2.03 -1.23 -3.64", "Hf -2.51 0.72 -3.01", "H -3.63 -1.73 -1.08", "H 2.71 2.06 -1.17", "O 2.69 -3.29 -1.04", "O -4.47 0.17 -2.95", "O -4.13 -2.29 -1.69", "Hf 3.08 -2.96 -3.03", "H 3.41 -3.23 -0.40", "O -3.59 2.54 -2.82", "Hf 3.22 0.45 -3.33", "Hf -0.18 -5.14 -2.77", "Hf 0.64 5.71 -3.02", "Hf -3.04 -3.26 -3.30"]}, "run_times": ["the ground state of a slab in VASP, in PBEsol and then r²SCAN and then HSE06, with its answer to a field (131 atoms): 4,021 s on 16 vCPUs (Intel Xeon).", "a core hole of a slab in VASP, in PBEsol and then r²SCAN and then HSE06, 7 runs (131 atoms): 1,646 to 3,350 s each on 16 vCPUs (AMD EPYC, Intel Xeon)."]}